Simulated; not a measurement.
{"formula": "Nb5Si3", "space_group": "P6_3/mcm", "property": "surface energy and work function", "of": {"face": "(1 0 -1 1)", "terminations": ["Si, with Nb at 0.10 Å beneath it as cut", "2 Nb, with Si at 0.59 Å beneath it as cut"]}, "method": {"name": "r²SCAN on a slab", "program": "dft", "known_error": "In our r²SCAN tests, work functions were 0.2 eV too low on average and up to 0.7 (37 faces of 16 crystals), and five elements' mean surface energies within 21% of measurement; compounds' are untested."}, "notes": ["The surface stress is rough: in our test on one face of a metal, it went from 0.8 to 1.9 N/m with the mesh and the thickness.", "The cut breaks 28.4 Nb–Nb (2.62 to 3.28 Å) and 26.8 Nb–Si (2.60 to 2.84 Å) bonds per nm², for the two new faces together.", "The slab's two sides differ, so its energy and stress are their means, and any pair of numbers is in the order of the terminations.", "The slab is bare and stoichiometric. A learned potential (PET-OMat) chose its cut and starting positions, from which r²SCAN relaxed it, with its middle held. A reconstruction may have been missed, and no other thickness was tried.", "The remaining notes are on the crystal's structure and ground state.", "A real form can lie above another if it is made at high pressure or temperature. DFT can also misrank two forms, as r²SCAN puts rutile above anatase, and hcp Co above bcc."], "structure": {"cell": {"a": 7.557, "c": 5.25}, "sites": [["Nb", "4d", "1/3", "2/3", 0], ["Nb", "6g", 0.2506, 0, 0.25], ["Si", "6g", 0.607, 0, 0.25]], "relaxed_in": "r²SCAN", "starting_structure": "a calculated one from the Materials Project", "slab": {"atoms": 48, "thickness_A": 12.3, "surface_cell": {"a": 7.56, "b": 9.2, "gamma": 65.8}}}, "values": {"mean_surface_energy_J_per_m2": 2.37, "work_function_eV": [3.9, 3.8], "mean_tensile_surface_stress_averaged_over_directions_N_per_m": 1.4, "outer_atoms_move_out_from_slab_middle_A": [{"Si": -0.2}, {"Nb": {"least": -0.74, "greatest": -0.36}}]}, "ground_state": {"method": "r²SCAN", "program": "dft", "energy_above_hull_meV_per_atom": 107, "magnetic_order": "none"}, "notes_on_the_results": {"notes": ["Another cut of this face gives 2.35 J/m².", "The remaining notes are on the crystal's structure and ground state.", "The crystal lies 107 meV per atom above another structure of this formula, a measured one (COD 1528784) in space group I4/mcm."]}, "run_times": {"this_property": ["The learned potential PET-OMat, first guess at the structure, which DFT may not use (16 atoms): 8 s on 4 vCPUs (Intel Xeon).", "The learned potential PET-OMat, screening and relaxations of candidate slabs, 4 runs (at most 112 atoms): from 49 s (1 face) to 2.9 min (11 faces) on 16 vCPUs (Intel Xeon), summing to 5.9 min.", "r²SCAN relaxation in a fixed cell, 3 runs (cell with vacuum): from 4 s (32 atoms, 25 k-points, 5 steps) to 5 s (48 atoms, 20 k-points, 9 steps) on one H100 GPU, summing to 14 s.", "r²SCAN relaxation in a fixed cell, 2 runs (cell with vacuum, 6 steps): 35 s (32 atoms, 35 k-points) and 2.0 min (48 atoms, 20 k-points) on 16 vCPUs (AMD EPYC).", "r²SCAN single point, 3 runs: from 26 s (16 atoms, 832 k-points) to 3.2 min (16 atoms, 768 k-points) on 4 vCPUs (Intel Xeon), summing to 4.7 min.", "r²SCAN single point, 5 runs: from 30 s (32 atoms, 88 k-points, cell with vacuum) to 1.9 min (48 atoms, 48 k-points, cell with vacuum) on 16 vCPUs, summing to 6.1 min.", "r²SCAN single point (32 atoms, 520 k-points): 4 s on one H100 GPU.", "Together these used 4.2 vCPU-hours and 18 s of an H100.", "These runs were for 5 cuts of its faces together."]}}